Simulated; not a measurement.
{"formula": "CsBr", "space_group": "Pm-3m", "property": "the electronic and static permittivities, Born charges and optical vibrations at Γ", "method": {"name": "a repeat of the dielectric response, starting from the crystal as relaxed in r²SCAN+rVV10", "program": "VASP 6.6.1", "run_in": "r²SCAN+rVV10", "the_first_calculation_was_run_in": "r²SCAN+rVV10", "as_run": ["VASP calculated the response to a field from finite fields, and the vibrations at Γ from displacements in r²SCAN+rVV10, for the crystal as our DFT code relaxed it."], "by_quantity": ["birefringence: r²SCAN+rVV10, of the electrons alone, at long wavelengths; in size", "refractive index: r²SCAN+rVV10, of the electrons alone, at long wavelengths"], "the_first_calculation_in_general": "Perturbation theory gives the electronic permittivity and, except in most magnets, the Born charges. Where it can't take the ground state's functional, another stands in. Harmonic vibrations give the ions' part. Against measurements, r²SCAN's electronic permittivity was typically 5% off (HSE06's 2%), at worst 31% high or 66% low, and the top frequency 3%. Across 120 crystals, r²SCAN's static permittivity was typically 4% off below 20, and 21% above. Our DFT code gives the electrons' response and force constants. A repeat uses VASP. Our own scripts take slopes where runs give only forces or Berry phases, impose symmetry and sum rules, find the modes, and apply Gonze and Lee's formulas.", "caveats": ["VASP's response to a field is on a fixed k-mesh, and unlike our DFT code's has no test of its own error."]}, "notes": ["VASP calculated the response to a field from finite fields, and the vibrations at Γ from displacements in r²SCAN+rVV10, for the crystal as our DFT code relaxed it.", "VASP's response to a field is on a fixed k-mesh, and unlike our DFT code's has no test of its own error. We set its finite fields up to 2.5 times as strong as those from which VASP warns of tunnelling."], "values": {"electronic_permittivity": 2.96, "static_permittivity": 6.4, "refractive_index": 1.721, "birefringence": 0, "lowest_optical_vibration_at_Γ_in_cm⁻¹": 79, "highest_vibration_at_Γ_without_the_longitudinal_shift_in_cm⁻¹": 79, "highest_vibration_at_Γ_with_the_longitudinal_shift_in_cm⁻¹": 115}, "structure": {"cell": {"a": 4.261}, "sites": [["Cs", "1a", 0, 0, 0], ["Br", "1b", 0.5, 0.5, 0.5]], "relaxed_in": "r²SCAN+rVV10", "starting_structure": "a measured one from the Crystallography Open Database"}, "notes_on_the_results": {"notes": ["Electronic permittivity ε∞, with the ions held: 2.96. Well below the gap and above the vibrations, the mean gives a refractive index of 1.721.", "Born charges in e, as means over directions: Cs +1.28, Br −1.28.", "Static permittivity, with the ions free and the cell held: 6.36. The ions' part comes from the vibration at 79 cm⁻¹, whose kinetic energy is 62% Br and 38% Cs.", "Optical vibrations at Γ, without the longitudinal shift, in cm⁻¹: 79* (×3). Those marked * are infrared-active. With the field that a long polar wave brings, the highest frequency in any direction is 115 cm⁻¹."]}, "run_times": {"this_calculation": ["VASP, r²SCAN+rVV10 finite-field permittivity and Born charges with their ground state (2 atoms, 5×5×5 k-mesh): 4.7 min on 16 vCPUs (Intel Xeon).", "VASP, r²SCAN+rVV10 forces in one displaced cell for Γ phonons, 2 runs (2 atoms, 108 k-points): 26 to 32 s each on 16 vCPUs.", "Together these used 91 vCPU-minutes."]}}